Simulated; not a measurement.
{"formula": "Zr2VPd9", "space_group": "P4/mmm", "property": "altermagnetism and spin splitting", "method": {"name": "r²SCAN", "program": "dft", "known_error": "Its classing of a given order agreed with a second analysis for all 137 antiferromagnets in our tests, so it is as sure as the calculated order and structure."}, "notes": ["The remaining notes are on the crystal's structure and ground state.", "r²SCAN can give a metal moments that are too large, or that the real one lacks, and can choose the wrong order."], "caution": "The crystal's structure or ground state is in some doubt; see the notes after the results.", "values": {"is_altermagnet": false, "largest_spin_moment_within_a_sphere_μB": 1.88}, "structure": {"cell": {"a": 3.968, "c": 11.864}, "sites": [["Zr", "2g", 0, 0, 0.3284], ["V", "1a", 0, 0, 0], ["Pd", "1c", 0.5, 0.5, 0], ["Pd", "2e", 0, 0.5, 0.5], ["Pd", "2h", 0.5, 0.5, 0.3317], ["Pd", "4i", 0, 0.5, 0.1624]], "relaxed_in": "r²SCAN", "starting_structure": "a calculated one from the Alexandria database"}, "ground_state": {"method": "r²SCAN", "program": "dft", "energy_above_hull_meV_per_atom": 3, "magnetic_order": "antiferromagnetic", "kind_of_order_is_decided_in_this_method": false}, "notes_on_the_results": {"notes": ["In the calculated order, spins are parallel out to 11.22 Å, and opposed in all of the V–V pairs at 11.86 Å and in none at 11.91 Å. The real crystal's pattern can be another.", "It isn't an altermagnet, since a translation takes one spin's atoms to the other's, which makes the two spins' bands the same at every k-point. None of the orders that were searched is one.", "The remaining notes are on the crystal's structure and ground state.", "The magnetic order is undecided, since the lowest states are too close to rank with confidence."]}}